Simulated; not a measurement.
{"material": "amorphous Al₀.₈Si₀.₂O₁.₆ on InSb", "family": "amorphous insulators on silicon, germanium and other cubic channels", "design": {"channel": "InSb", "host": "Al", "guest": "Si", "share": 0.2, "nitrogen": 0}, "what": "one periodic stack of amorphous Al₀.₈Si₀.₂O₁.₆ and InSb(001), with two interfaces", "formula": "Al64In48O140Sb40Si16", "method": "A stack is periodic, with two abrupt interfaces on InSb(001), and has no native oxide, interlayer, hydrogen or fixed charge. Both of the channel's faces end in In. The insulator has just enough extra anions to take the electrons of the faces' cut bonds. The insulator was melted and quenched between the faces by the learned potential PET-MAD, with every mass set to 25 u, under restraints that keep the channel whole, its back bonds free of anions, the anions apart and the film unpolarised. Then r²SCAN relaxed it for up to about eight steps at one k-point, with the channel's inner planes held, and lined up the two sides by the potentials at their atoms. The insulator's edges are medians over 6 cells of the glass alone, which PET-MAD quenched and r²SCAN relaxed. They are from PBE0 with 1/ε∞ of exact exchange, in one snapshot of PET-MAD's zero-point and 300 K vibrations. The channel's edges are HSE06's at r²SCAN's lattice, with the valence edge raised as spin–orbit coupling raises r²SCAN's. The code is our DFT code, but for the channel's lattice and spin–orbit shift and the glass's ε∞, which are VASP's.", "check_against_measurements": {"summary": "This method failed its check, against internal photoemission from one group on 12 channels and photoemission from seven groups on silicon. Between channels, a change in the insulator's conduction edge over the channel's valence edge was 0.68 eV off (root mean square), where 0.5 was allowed and predicting no change gives 0.70. A change of insulator was 0.69 eV off for electrons, against 0.64, and 0.87 for holes, against 0.92. Without silica, both were about twice as far off as predicting no change. Against internal photoemission, the conduction edges of insulators other than silica lay 0.5 eV too low on silicon, on average, and 0.5 eV too high on germanium. Barriers for holes were 0.7 eV too high on average, and Al₂O₃'s and HfO₂'s on silicon 0.9 to 2.3 eV too high. Nine of the alloy channels weren't compared, SiGe among them. The channel's gap, which the barrier for electrons subtracts, is unchecked, as are the density, the permittivity and the bonds.", "properties": {}}, "caveats": ["The potential feels no long-range field, and it sets where the ions near the interface end up, and so the interface's dipole. Melting eight pairs again in r²SCAN moved their mean barriers by up to 0.7 eV, and the standard errors leave that out.", "A stack has a gap if r²SCAN gives it over 0.3 eV at its one k-point. The others are averaged in, and the mean is unsound if they are the majority.", "By our own rule, a cell is partly crystallised if its cations' strongest Bragg peak is over half a perfect crystal's. Glassy ones have 0.15 to 0.4 of it, and some lie between.", "The hybrid's gaps of these glasses can miss those of real films by about 2 eV either way. Silica's is 9.9 eV against a measured 8.9 (Afanas'ev and Stesmans, 2000)."], "caution": "Some of these results are doubtful; see the notes after them.", "against_photoemission": "This very pair wasn't compared. In the check's Al₂O₃ on InSb, the insulator's conduction edge over the channel's valence edge is 0.12 eV above one group's measured value, and the barrier for holes is 0.94 eV above what follows from that group's gap of the insulator. This design may miss by another amount.", "this_stack": {"electron_barrier_ev": 3.475, "hole_barrier_ev": 4.044, "r2scan_gap_at_one_k_point_ev": 0.985}, "mean_of_all_stacks": {"electron_barrier_ev": 3.478, "hole_barrier_ev": 4.039, "percent_with_a_gap": 100.0}, "partly_crystallised": false, "strongest_bragg_peak_of_the_cations": 0.255, "mean_atom_of_the_channel_faces": {"bonds_to_insulator_anions": 2.562, "bonds_to_insulator_cations": 0.562, "bonds_along_the_face": 0.0, "share_with_under_four_bonds": 0.0}, "largest_force_left_ev_angstrom": 0.096, "quench_ps": 13.8, "structure_from_learned_potential": {"lattice_angstrom": [[13.113, 0.0, 0.0], [0.0, 13.113, 0.0], [0.0, 0.0, 33.315]], "sites_fractional": [["In", 0.0068, 0.9483, 0.5123], ["In", 0.2466, 0.2571, 0.4851], ["In", 0.9641, 0.4784, 0.5055], ["In", 0.256, 0.7561, 0.4795], ["In", 0.5132, 0.9772, 0.4955], ["In", 0.7346, 0.2018, 0.5026], ["In", 0.5492, 0.5054, 0.4824], ["In", 0.7417, 0.7337, 0.4803], ["Sb", 0.1036, 0.3774, 0.4435], ["Sb", 0.3825, 0.1184, 0.4471], ["Sb", 0.1186, 0.8845, 0.4417], ["Sb", 0.3865, 0.6147, 0.4424], ["Sb", 0.6438, 0.3476, 0.4421], ["Sb", 0.8904, 0.1093, 0.4528], ["Sb", 0.6252, 0.8724, 0.4374], ["Sb", 0.8902, 0.6164, 0.4422], ["In", 0.992, 0.2413, 0.3953], ["In", 0.2564, 0.0081, 0.3949], ["In", 0.0025, 0.7516, 0.3928], ["In", 0.2436, 0.4945, 0.3956], ["In", 0.4936, 0.2457, 0.3947], ["In", 0.76, 0.0089, 0.3959], ["In", 0.4966, 0.7457, 0.3919], ["In", 0.7534, 0.4963, 0.3947], ["Sb", 0.125, 0.125, 0.3444], ["Sb", 0.375, 0.375, 0.3444], ["Sb", 0.125, 0.625, 0.3444], ["Sb", 0.375, 0.875, 0.3444], ["Sb", 0.625, 0.125, 0.3444], ["Sb", 0.875, 0.375, 0.3444], ["Sb", 0.625, 0.625, 0.3444], ["Sb", 0.875, 0.875, 0.3444], ["In", 0.0, 0.0, 0.2952], ["In", 0.25, 0.25, 0.2952], ["In", 0.0, 0.5, 0.2952], ["In", 0.25, 0.75, 0.2952], ["In", 0.5, 0.0, 0.2952], ["In", 0.75, 0.25, 0.2952], ["In", 0.5, 0.5, 0.2952], ["In", 0.75, 0.75, 0.2952], ["Sb", 0.125, 0.375, 0.246], ["Sb", 0.375, 0.125, 0.246], ["Sb", 0.125, 0.875, 0.246], ["Sb", 0.375, 0.625, 0.246], ["Sb", 0.625, 0.375, 0.246], ["Sb", 0.875, 0.125, 0.246], ["Sb", 0.625, 0.875, 0.246], ["Sb", 0.875, 0.625, 0.246], ["In", 0.0, 0.25, 0.1968], ["In", 0.25, 0.0, 0.1968], ["In", 0.0, 0.75, 0.1968], ["In", 0.25, 0.5, 0.1968], ["In", 0.5, 0.25, 0.1968], ["In", 0.75, 0.0, 0.1968], ["In", 0.5, 0.75, 0.1968], ["In", 0.75, 0.5, 0.1968], ["Sb", 0.125, 0.125, 0.1476], ["Sb", 0.375, 0.375, 0.1476], ["Sb", 0.125, 0.625, 0.1476], ["Sb", 0.375, 0.875, 0.1476], ["Sb", 0.625, 0.125, 0.1476], ["Sb", 0.875, 0.375, 0.1476], ["Sb", 0.625, 0.625, 0.1476], ["Sb", 0.875, 0.875, 0.1476], ["In", 0.997, 0.0033, 0.1016], ["In", 0.2438, 0.2611, 0.0974], ["In", 0.0056, 0.4935, 0.0979], ["In", 0.2524, 0.7452, 0.0991], ["In", 0.5032, 0.9993, 0.099], ["In", 0.7346, 0.2669, 0.0995], ["In", 0.5006, 0.5008, 0.0938], ["In", 0.7493, 0.7495, 0.0999], ["Sb", 0.1325, 0.3844, 0.0386], ["Sb", 0.3768, 0.1349, 0.0532], ["Sb", 0.1393, 0.8929, 0.0584], ["Sb", 0.376, 0.6393, 0.0447], ["Sb", 0.6151, 0.3676, 0.0412], ["Sb", 0.8839, 0.1474, 0.059], ["Sb", 0.6241, 0.8736, 0.0505], ["Sb", 0.9009, 0.6454, 0.056], ["In", 0.0303, 0.2158, 0.0006], ["In", 0.2514, 0.0158, 0.0015], ["In", 0.0365, 0.7786, 0.0028], ["In", 0.2336, 0.5484, 0.9896], ["In", 0.4448, 0.2192, 0.9808], ["In", 0.7734, 0.0046, 0.0171], ["In", 0.4696, 0.7998, 0.9938], ["In", 0.7594, 0.5167, 0.0211], ["O", 0.068, 0.8785, 0.9528], ["O", 0.1818, 0.2317, 0.8045], ["O", 0.7659, 0.306, 0.8206], ["O", 0.8875, 0.7329, 0.9663], ["Al", 0.5437, 0.5104, 0.6094], ["Al", 0.0745, 0.4009, 0.8443], ["O", 0.2446, 0.0235, 0.8183], ["Al", 0.7948, 0.4797, 0.7397], ["O", 0.0868, 0.3411, 0.7446], ["Si", 0.9071, 0.6889, 0.7781], ["O", 0.6461, 0.5593, 0.5844], ["O", 0.4075, 0.4963, 0.6138], ["O", 0.3432, 0.3363, 0.5735], ["O", 0.2875, 0.1741, 0.8707], ["O", 0.2398, 0.7527, 0.7461], ["O", 0.2742, 0.1407, 0.7372], ["O", 0.8645, 0.6285, 0.8974], ["Al", 0.6106, 0.5605, 0.7962], ["Al", 0.6347, 0.3514, 0.8058], ["O", 0.1721, 0.3406, 0.8703], ["O", 0.8886, 0.7974, 0.6128], ["O", 0.5776, 0.2082, 0.6745], ["O", 0.0208, 0.7964, 0.5458], ["O", 0.0344, 0.0661, 0.8276], ["Al", 0.0281, 0.8587, 0.9015], ["Al", 0.5345, 0.1989, 0.726], ["Al", 0.7025, 0.9692, 0.8514], ["O", 0.905, 0.074, 0.6154], ["O", 0.1328, 0.4551, 0.5374], ["O", 0.9419, 0.9708, 0.7522], ["Al", 0.1855, 0.2454, 0.7461], ["Al", 0.0466, 0.1861, 0.8008], ["O", 0.9214, 0.6495, 0.6693], ["O", 0.2096, 0.5635, 0.9248], ["O", 0.4818, 0.8838, 0.5532], ["Al", 0.0275, 0.6389, 0.7031], ["O", 0.6282, 0.0273, 0.8134], ["Al", 0.9896, 0.404, 0.7181], ["Si", 0.8548, 0.6219, 0.9444], ["O", 0.4241, 0.3749, 0.9695], ["Al", 0.3459, 0.8966, 0.5466], ["Al", 0.6692, 0.1413, 0.9315], ["Si", 0.8463, 0.8438, 0.9465], ["Al", 0.8585, 0.3518, 0.6552], ["O", 0.0839, 0.1734, 0.6183], ["O", 0.6759, 0.033, 0.8977], ["Al", 0.0394, 0.0378, 0.7261], ["O", 0.8512, 0.2697, 0.6099], ["Al", 0.1706, 0.4528, 0.7521], ["O", 0.3461, 0.2477, 0.6382], ["Al", 0.2284, 0.5617, 0.8141], ["Al", 0.7505, 0.3166, 0.8738], ["O", 0.1569, 0.7956, 0.609], ["O", 0.1307, 0.9383, 0.7176], ["Al", 0.7401, 0.9976, 0.5467], ["O", 0.9262, 0.1325, 0.9577], ["Al", 0.9276, 0.4412, 0.9162], ["O", 0.9951, 0.3054, 0.8222], ["Al", 0.9363, 0.0581, 0.864], ["O", 0.7982, 0.713, 0.5413], ["O", 0.6635, 0.8462, 0.8625], ["Al", 0.1152, 0.8069, 0.7385], ["Al", 0.3876, 0.3884, 0.715], ["O", 0.8453, 0.8355, 0.6891], ["Al", 0.3241, 0.6459, 0.7287], ["O", 0.3019, 0.6547, 0.6733], ["O", 0.3694, 0.3568, 0.4956], ["O", 0.803, 0.1202, 0.5545], ["O", 0.3148, 0.4311, 0.6715], ["Si", 0.8138, 0.1521, 0.6019], ["Al", 0.3176, 0.5985, 0.8962], ["Al", 0.2577, 0.9555, 0.7001], ["O", 0.8555, 0.5912, 0.7576], ["Si", 0.4688, 0.4496, 0.9356], ["Al", 0.3162, 0.1837, 0.6855], ["O", 0.0029, 0.0019, 0.9028], ["O", 0.6605, 0.9377, 0.5808], ["O", 0.9613, 0.3683, 0.5558], ["O", 0.1164, 0.8612, 0.7899], ["O", 0.011, 0.4911, 0.8768], ["O", 0.2859, 0.7342, 0.9002], ["Al", 0.3652, 0.8223, 0.8704], ["O", 0.5543, 0.6721, 0.9779], ["O", 0.8364, 0.7889, 0.7741], ["O", 0.6539, 0.6103, 0.5029], ["O", 0.8866, 0.4648, 0.6918], ["O", 0.8265, 0.4581, 0.6216], ["O", 0.1382, 0.466, 0.8055], ["O", 0.2743, 0.3646, 0.7447], ["O", 0.1131, 0.7363, 0.688], ["Al", 0.1648, 0.6919, 0.9265], ["Al", 0.8537, 0.043, 0.7828], ["O", 0.2967, 0.1379, 0.5649], ["Al", 0.6151, 0.7043, 0.6471], ["O", 0.4207, 0.542, 0.7153], ["Al", 0.5748, 0.1454, 0.6261], ["O", 0.7503, 0.678, 0.6487], ["O", 0.364, 0.0917, 0.9557], ["O", 0.8309, 0.0071, 0.8351], ["O", 0.5399, 0.5873, 0.6557], ["Si", 0.55, 0.7483, 0.7386], ["O", 0.0531, 0.7175, 0.9], ["Al", 0.3993, 0.9714, 0.938], ["Al", 0.8318, 0.3904, 0.5737], ["Si", 0.6184, 0.613, 0.9449], ["O", 0.7048, 0.1289, 0.6212], ["Al", 0.0063, 0.0085, 0.9561], ["Al", 0.4187, 0.4333, 0.8425], ["O", 0.5188, 0.9129, 0.9451], ["O", 0.7523, 0.318, 0.6829], ["O", 0.3569, 0.9384, 0.4974], ["O", 0.4164, 0.0709, 0.8027], ["O", 0.4566, 0.0848, 0.6183], ["O", 0.8854, 0.381, 0.7549], ["O", 0.3283, 0.9419, 0.7463], ["Al", 0.3096, 0.0556, 0.7737], ["O", 0.6243, 0.6621, 0.8272], ["Si", 0.3837, 0.4103, 0.538], ["O", 0.1617, 0.6426, 0.5121], ["O", 0.1788, 0.6133, 0.5847], ["Al", 0.8793, 0.2972, 0.7946], ["O", 0.5293, 0.2256, 0.583], ["O", 0.5514, 0.0758, 0.7448], ["Al", 0.3602, 0.0732, 0.8527], ["O", 0.1045, 0.0771, 0.9832], ["Al", 0.1638, 0.9265, 0.5972], ["Al", 0.1701, 0.7836, 0.8286], ["O", 0.9561, 0.3182, 0.9382], ["O", 0.1634, 0.6572, 0.8372], ["Al", 0.3139, 0.3748, 0.6235], ["Al", 0.5707, 0.5355, 0.7069], ["O", 0.9094, 0.1815, 0.8788], ["O", 0.7655, 0.2313, 0.9209], ["O", 0.6202, 0.3107, 0.8608], ["Al", 0.3936, 0.1919, 0.5926], ["O", 0.9202, 0.5239, 0.9592], ["O", 0.4147, 0.2519, 0.714], ["O", 0.2916, 0.8638, 0.6654], ["O", 0.0088, 0.7159, 0.7478], ["O", 0.7253, 0.8489, 0.9509], ["O", 0.0891, 0.9803, 0.6341], ["Al", 0.9792, 0.628, 0.8694], ["Al", 0.3829, 0.9733, 0.6339], ["O", 0.1243, 0.8777, 0.8633], ["Al", 0.1418, 0.733, 0.5609], ["O", 0.586, 0.4908, 0.9415], ["O", 0.1572, 0.3513, 0.6148], ["O", 0.6739, 0.0549, 0.9713], ["Al", 0.3818, 0.5506, 0.6615], ["Al", 0.8883, 0.7997, 0.5612], ["O", 0.2501, 0.8028, 0.5402], ["O", 0.4936, 0.9002, 0.6319], ["Al", 0.5152, 0.2591, 0.8857], ["Al", 0.0921, 0.3485, 0.5641], ["O", 0.1841, 0.2408, 0.6844], ["Al", 0.5366, 0.1285, 0.8064], ["O", 0.5933, 0.7558, 0.6009], ["Si", 0.8946, 0.217, 0.9244], ["O", 0.584, 0.6271, 0.7499], ["O", 0.0749, 0.5177, 0.7181], ["O", 0.4903, 0.1502, 0.8583], ["Al", 0.5961, 0.3372, 0.5721], ["O", 0.9512, 0.6711, 0.8222], ["Al", 0.3348, 0.8238, 0.77], ["Si", 0.854, 0.752, 0.6545], ["O", 0.1319, 0.2393, 0.5379], ["O", 0.8912, 0.849, 0.9023], ["O", 0.8904, 0.9358, 0.9769], ["O", 0.3157, 0.0521, 0.6711], ["Al", 0.6234, 0.9742, 0.7632], ["O", 0.7177, 0.323, 0.5515], ["O", 0.7384, 0.599, 0.9627], ["O", 0.1473, 0.6852, 0.9789], ["O", 0.9995, 0.3234, 0.6681], ["O", 0.3355, 0.5412, 0.8479], ["O", 0.4091, 0.5544, 0.9283], ["O", 0.9925, 0.0973, 0.6841], ["O", 0.5304, 0.4575, 0.8148], ["O", 0.4248, 0.7377, 0.7482], ["O", 0.5821, 0.7591, 0.6929], ["O", 0.7555, 0.9808, 0.7531], ["O", 0.2982, 0.948, 0.5924], ["O", 0.5961, 0.3875, 0.6222], ["Al", 0.2169, 0.7552, 0.6547], ["O", 0.0865, 0.1385, 0.7539], ["Al", 0.8424, 0.8806, 0.7374], ["O", 0.8524, 0.9182, 0.5373], ["O", 0.6317, 0.6726, 0.9037], ["Si", 0.0128, 0.0734, 0.6383], ["Al", 0.627, 0.3358, 0.6708], ["Si", 0.1056, 0.2746, 0.6495], ["O", 0.5401, 0.4014, 0.7047], ["O", 0.8253, 0.5004, 0.5401], ["O", 0.708, 0.5245, 0.6985], ["Al", 0.644, 0.9459, 0.9382], ["O", 0.8997, 0.1671, 0.7843], ["O", 0.3069, 0.8135, 0.822], ["O", 0.5726, 0.2469, 0.7792], ["O", 0.3483, 0.3306, 0.8275], ["Si", 0.6013, 0.7389, 0.8638], ["O", 0.1149, 0.0102, 0.5565], ["Al", 0.1675, 0.1332, 0.5658], ["Si", 0.2486, 0.2699, 0.8445], ["O", 0.6908, 0.4598, 0.7772], ["O", 0.3704, 0.9565, 0.8851], ["Si", 0.5597, 0.872, 0.5926], ["Al", 0.8104, 0.5515, 0.6616], ["Al", 0.126, 0.9698, 0.8235], ["O", 0.4802, 0.7628, 0.8673], ["O", 0.2594, 0.5629, 0.7627], ["O", 0.6535, 0.0559, 0.5114], ["O", 0.5829, 0.8478, 0.7634], ["O", 0.3369, 0.8917, 0.9737], ["Si", 0.2039, 0.5552, 0.5432], ["O", 0.5095, 0.4273, 0.546], ["O", 0.4554, 0.3837, 0.8924], ["O", 0.8154, 0.4154, 0.8924], ["Al", 0.7291, 0.5948, 0.5473], ["O", 0.3231, 0.5198, 0.5383], ["O", 0.5564, 0.2136, 0.9332]]}, "structure_after_r2scan": {"lattice_angstrom": [[13.113, 0.0, 0.0], [0.0, 13.113, 0.0], [0.0, 0.0, 33.315]], "sites_fractional": [["In", 0.9968, 0.947, 0.5094], ["In", 0.2439, 0.2528, 0.4872], ["In", 0.955, 0.4755, 0.5029], ["In", 0.2601, 0.7651, 0.4794], ["In", 0.5036, 0.9756, 0.4924], ["In", 0.7254, 0.1984, 0.5006], ["In", 0.5397, 0.5077, 0.4809], ["In", 0.7375, 0.7308, 0.4793], ["Sb", 0.1019, 0.3738, 0.4441], ["Sb", 0.3791, 0.1195, 0.4465], ["Sb", 0.1146, 0.8812, 0.4407], ["Sb", 0.3809, 0.6166, 0.4419], ["Sb", 0.6389, 0.3491, 0.4425], ["Sb", 0.8872, 0.1107, 0.453], ["Sb", 0.6241, 0.871, 0.437], ["Sb", 0.8872, 0.6164, 0.4416], ["In", 0.9914, 0.2402, 0.395], ["In", 0.2527, 0.0047, 0.3949], ["In", 0.001, 0.7496, 0.392], ["In", 0.2412, 0.4922, 0.3959], ["In", 0.4934, 0.2461, 0.3943], ["In", 0.7595, 0.0073, 0.3958], ["In", 0.4955, 0.7442, 0.3915], ["In", 0.7512, 0.4951, 0.3944], ["Sb", 0.125, 0.125, 0.3444], ["Sb", 0.375, 0.375, 0.3444], ["Sb", 0.125, 0.625, 0.3444], ["Sb", 0.375, 0.875, 0.3444], ["Sb", 0.625, 0.125, 0.3444], ["Sb", 0.875, 0.375, 0.3444], ["Sb", 0.625, 0.625, 0.3444], ["Sb", 0.875, 0.875, 0.3444], ["In", 0.0, 0.0, 0.2952], ["In", 0.25, 0.25, 0.2952], ["In", 0.0, 0.5, 0.2952], ["In", 0.25, 0.75, 0.2952], ["In", 0.5, 0.0, 0.2952], ["In", 0.75, 0.25, 0.2952], ["In", 0.5, 0.5, 0.2952], ["In", 0.75, 0.75, 0.2952], ["Sb", 0.125, 0.375, 0.246], ["Sb", 0.375, 0.125, 0.246], ["Sb", 0.125, 0.875, 0.246], ["Sb", 0.375, 0.625, 0.246], ["Sb", 0.625, 0.375, 0.246], ["Sb", 0.875, 0.125, 0.246], ["Sb", 0.625, 0.875, 0.246], ["Sb", 0.875, 0.625, 0.246], ["In", 0.0, 0.25, 0.1968], ["In", 0.25, 0.0, 0.1968], ["In", 0.0, 0.75, 0.1968], ["In", 0.25, 0.5, 0.1968], ["In", 0.5, 0.25, 0.1968], ["In", 0.75, 0.0, 0.1968], ["In", 0.5, 0.75, 0.1968], ["In", 0.75, 0.5, 0.1968], ["Sb", 0.125, 0.125, 0.1476], ["Sb", 0.375, 0.375, 0.1476], ["Sb", 0.125, 0.625, 0.1476], ["Sb", 0.375, 0.875, 0.1476], ["Sb", 0.625, 0.125, 0.1476], ["Sb", 0.875, 0.375, 0.1476], ["Sb", 0.625, 0.625, 0.1476], ["Sb", 0.875, 0.875, 0.1476], ["In", 0.9952, 0.0049, 0.1016], ["In", 0.2437, 0.2615, 0.0964], ["In", 0.0041, 0.4955, 0.0972], ["In", 0.2511, 0.7461, 0.0985], ["In", 0.5028, 0.9994, 0.0988], ["In", 0.7337, 0.2681, 0.099], ["In", 0.5008, 0.5017, 0.0922], ["In", 0.7476, 0.7499, 0.099], ["Sb", 0.1261, 0.3814, 0.0367], ["Sb", 0.3731, 0.1311, 0.0517], ["Sb", 0.1346, 0.893, 0.057], ["Sb", 0.3696, 0.6377, 0.0422], ["Sb", 0.6157, 0.3657, 0.0383], ["Sb", 0.8772, 0.1431, 0.0572], ["Sb", 0.6168, 0.87, 0.0485], ["Sb", 0.8966, 0.6445, 0.053], ["In", 0.0201, 0.2136, 0.9989], ["In", 0.2417, 0.0156, 0.9992], ["In", 0.0288, 0.7777, 0.0017], ["In", 0.2226, 0.5459, 0.9876], ["In", 0.4355, 0.217, 0.9789], ["In", 0.7628, 0.0029, 0.015], ["In", 0.457, 0.8014, 0.9918], ["In", 0.771, 0.5038, 0.0139], ["O", 0.0562, 0.8764, 0.9508], ["O", 0.1681, 0.2308, 0.8024], ["O", 0.7522, 0.3043, 0.8176], ["O", 0.8745, 0.732, 0.9634], ["Al", 0.5306, 0.5073, 0.6057], ["Al", 0.0613, 0.3989, 0.8423], ["O", 0.2311, 0.022, 0.8157], ["Al", 0.7822, 0.4785, 0.7371], ["O", 0.0736, 0.3385, 0.742], ["Si", 0.8944, 0.6874, 0.7759], ["O", 0.6347, 0.5616, 0.5832], ["O", 0.3944, 0.4953, 0.6106], ["O", 0.3304, 0.3358, 0.5708], ["O", 0.2748, 0.1723, 0.868], ["O", 0.2278, 0.7502, 0.7436], ["O", 0.2622, 0.1391, 0.7349], ["O", 0.8544, 0.6244, 0.8951], ["Al", 0.5972, 0.5577, 0.7932], ["Al", 0.6209, 0.3491, 0.8028], ["O", 0.1588, 0.3387, 0.8682], ["O", 0.8789, 0.796, 0.6113], ["O", 0.5648, 0.2064, 0.6718], ["O", 0.0115, 0.7955, 0.544], ["O", 0.0207, 0.063, 0.825], ["Al", 0.0167, 0.8574, 0.8995], ["Al", 0.5205, 0.1965, 0.7232], ["Al", 0.6897, 0.9675, 0.8486], ["O", 0.8921, 0.0728, 0.6144], ["O", 0.1245, 0.4538, 0.5354], ["O", 0.9286, 0.9695, 0.7493], ["Al", 0.1725, 0.2427, 0.744], ["Al", 0.0335, 0.1841, 0.7987], ["O", 0.9084, 0.6472, 0.6673], ["O", 0.196, 0.5626, 0.9223], ["O", 0.4726, 0.8944, 0.5532], ["Al", 0.0145, 0.6369, 0.7012], ["O", 0.6144, 0.0253, 0.8106], ["Al", 0.9763, 0.4016, 0.716], ["Si", 0.8385, 0.6235, 0.9419], ["O", 0.4146, 0.3721, 0.9671], ["Al", 0.3375, 0.8942, 0.5457], ["Al", 0.6581, 0.1399, 0.9288], ["Si", 0.835, 0.8432, 0.944], ["Al", 0.8469, 0.3505, 0.6526], ["O", 0.0733, 0.1706, 0.6158], ["O", 0.664, 0.0312, 0.8951], ["Al", 0.028, 0.0354, 0.724], ["O", 0.8407, 0.2683, 0.6073], ["Al", 0.1569, 0.4499, 0.7499], ["O", 0.3286, 0.2425, 0.6343], ["Al", 0.2157, 0.5594, 0.8115], ["Al", 0.7353, 0.3153, 0.8708], ["O", 0.1453, 0.7923, 0.6074], ["O", 0.1188, 0.9355, 0.7148], ["Al", 0.7316, 0.9949, 0.5448], ["O", 0.916, 0.1332, 0.955], ["Al", 0.9086, 0.442, 0.9127], ["O", 0.982, 0.3041, 0.8197], ["Al", 0.9238, 0.0551, 0.8618], ["O", 0.7904, 0.7101, 0.5405], ["O", 0.6531, 0.8435, 0.8584], ["Al", 0.1031, 0.8043, 0.7362], ["Al", 0.3743, 0.3862, 0.7126], ["O", 0.8301, 0.8326, 0.6872], ["Al", 0.3112, 0.6426, 0.7261], ["O", 0.2893, 0.6511, 0.6709], ["O", 0.3669, 0.3547, 0.4944], ["O", 0.7945, 0.1176, 0.5525], ["O", 0.3039, 0.4271, 0.6685], ["Si", 0.8022, 0.151, 0.5998], ["Al", 0.3039, 0.5959, 0.8937], ["Al", 0.2464, 0.9516, 0.6976], ["O", 0.8435, 0.5897, 0.7549], ["Si", 0.4569, 0.4476, 0.9331], ["Al", 0.3026, 0.1813, 0.6829], ["O", 0.9913, 0.9999, 0.9006], ["O", 0.6544, 0.9348, 0.5799], ["O", 0.951, 0.3669, 0.5533], ["O", 0.1039, 0.8588, 0.7874], ["O", 0.997, 0.4895, 0.8744], ["O", 0.2741, 0.7323, 0.8974], ["Al", 0.3534, 0.8204, 0.8679], ["O", 0.5361, 0.6743, 0.9726], ["O", 0.824, 0.7874, 0.7722], ["O", 0.6459, 0.6103, 0.5014], ["O", 0.8738, 0.462, 0.6892], ["O", 0.8163, 0.4568, 0.6189], ["O", 0.1252, 0.4637, 0.8033], ["O", 0.2608, 0.3622, 0.7419], ["O", 0.1009, 0.7331, 0.686], ["Al", 0.1539, 0.6916, 0.9248], ["Al", 0.8409, 0.0417, 0.7802], ["O", 0.2883, 0.1389, 0.5572], ["Al", 0.6025, 0.6987, 0.6437], ["O", 0.4077, 0.5381, 0.7127], ["Al", 0.5613, 0.145, 0.6233], ["O", 0.7383, 0.6758, 0.6454], ["O", 0.3529, 0.092, 0.9529], ["O", 0.8179, 0.0059, 0.8325], ["O", 0.527, 0.5825, 0.6529], ["Si", 0.5374, 0.7451, 0.7354], ["O", 0.0418, 0.7159, 0.898], ["Al", 0.3875, 0.9715, 0.9352], ["Al", 0.8214, 0.3883, 0.5711], ["Si", 0.6041, 0.6136, 0.9416], ["O", 0.6914, 0.1293, 0.6178], ["Al", 0.9958, 0.0074, 0.9539], ["Al", 0.4057, 0.4312, 0.8403], ["O", 0.5072, 0.9139, 0.9427], ["O", 0.7407, 0.3144, 0.6796], ["O", 0.3529, 0.909, 0.4935], ["O", 0.4034, 0.0683, 0.7999], ["O", 0.4429, 0.0851, 0.6149], ["O", 0.872, 0.3795, 0.7525], ["O", 0.3159, 0.9389, 0.7438], ["Al", 0.2964, 0.0528, 0.7712], ["O", 0.6112, 0.6609, 0.8233], ["Si", 0.3757, 0.4112, 0.5365], ["O", 0.1561, 0.6439, 0.5104], ["O", 0.1699, 0.6102, 0.5828], ["Al", 0.8662, 0.2955, 0.7922], ["O", 0.5165, 0.2247, 0.5797], ["O", 0.5384, 0.0732, 0.7413], ["Al", 0.3467, 0.0711, 0.85], ["O", 0.0938, 0.0758, 0.981], ["Al", 0.1529, 0.9221, 0.594], ["Al", 0.1579, 0.7813, 0.8262], ["O", 0.9404, 0.3202, 0.9342], ["O", 0.15, 0.6548, 0.8343], ["Al", 0.2979, 0.3709, 0.6209], ["Al", 0.5585, 0.5325, 0.7041], ["O", 0.8993, 0.179, 0.876], ["O", 0.7538, 0.2298, 0.9172], ["O", 0.6057, 0.3076, 0.8574], ["Al", 0.3811, 0.1912, 0.5887], ["O", 0.8961, 0.5201, 0.958], ["O", 0.4014, 0.2501, 0.7102], ["O", 0.2809, 0.8604, 0.6629], ["O", 0.9957, 0.7147, 0.7454], ["O", 0.714, 0.8486, 0.9479], ["O", 0.0761, 0.9769, 0.6301], ["Al", 0.969, 0.6268, 0.8671], ["Al", 0.3726, 0.9734, 0.6321], ["O", 0.1113, 0.8754, 0.8607], ["Al", 0.1315, 0.7297, 0.5588], ["O", 0.5732, 0.491, 0.9386], ["O", 0.1451, 0.3496, 0.6128], ["O", 0.6642, 0.0547, 0.9689], ["Al", 0.3699, 0.5471, 0.6586], ["Al", 0.8797, 0.7983, 0.5597], ["O", 0.2383, 0.8043, 0.5407], ["O", 0.4872, 0.906, 0.6321], ["Al", 0.5019, 0.2564, 0.8833], ["Al", 0.0814, 0.3478, 0.5619], ["O", 0.1713, 0.2382, 0.6821], ["Al", 0.5228, 0.1265, 0.804], ["O", 0.575, 0.7563, 0.599], ["Si", 0.883, 0.2163, 0.9213], ["O", 0.5706, 0.6238, 0.7469], ["O", 0.0612, 0.5156, 0.7161], ["O", 0.4764, 0.148, 0.8558], ["Al", 0.5865, 0.3345, 0.5699], ["O", 0.939, 0.6687, 0.8199], ["Al", 0.3232, 0.8207, 0.7675], ["Si", 0.8413, 0.7498, 0.6524], ["O", 0.1206, 0.2378, 0.5363], ["O", 0.8799, 0.8472, 0.8997], ["O", 0.8792, 0.9355, 0.9742], ["O", 0.3037, 0.0494, 0.669], ["Al", 0.6101, 0.9723, 0.7603], ["O", 0.7078, 0.3204, 0.5494], ["O", 0.7229, 0.6035, 0.9603], ["O", 0.1396, 0.685, 0.9771], ["O", 0.9874, 0.3212, 0.6654], ["O", 0.3225, 0.5392, 0.8454], ["O", 0.3946, 0.5507, 0.9257], ["O", 0.9853, 0.0962, 0.6817], ["O", 0.5168, 0.4552, 0.8119], ["O", 0.4123, 0.7345, 0.7451], ["O", 0.5695, 0.7536, 0.6896], ["O", 0.7425, 0.9788, 0.7509], ["O", 0.2873, 0.9498, 0.5905], ["O", 0.5848, 0.3854, 0.6198], ["Al", 0.2048, 0.7522, 0.6527], ["O", 0.0745, 0.1358, 0.752], ["Al", 0.8292, 0.8787, 0.7353], ["O", 0.843, 0.9155, 0.5348], ["O", 0.6203, 0.6695, 0.8996], ["Si", 0.002, 0.071, 0.6358], ["Al", 0.6153, 0.3336, 0.6683], ["Si", 0.0931, 0.2717, 0.6471], ["O", 0.5291, 0.3983, 0.7024], ["O", 0.8143, 0.4974, 0.5375], ["O", 0.6961, 0.5231, 0.6958], ["Al", 0.6326, 0.946, 0.9364], ["O", 0.8869, 0.1658, 0.7814], ["O", 0.2946, 0.8112, 0.8194], ["O", 0.5582, 0.2443, 0.7762], ["O", 0.3346, 0.3294, 0.8251], ["Si", 0.5898, 0.7372, 0.8602], ["O", 0.107, 0.0079, 0.5533], ["Al", 0.1578, 0.1306, 0.563], ["Si", 0.2353, 0.2683, 0.8423], ["O", 0.6771, 0.4574, 0.774], ["O", 0.3578, 0.9546, 0.8822], ["Si", 0.5504, 0.8753, 0.5922], ["Al", 0.7984, 0.5496, 0.659], ["Al", 0.113, 0.9676, 0.821], ["O", 0.469, 0.7625, 0.8638], ["O", 0.2462, 0.56, 0.7601], ["O", 0.6454, 0.0525, 0.5093], ["O", 0.5702, 0.8453, 0.7598], ["O", 0.3248, 0.8915, 0.9707], ["Si", 0.1952, 0.5544, 0.5408], ["O", 0.5008, 0.4289, 0.5458], ["O", 0.4435, 0.3815, 0.8898], ["O", 0.7972, 0.4166, 0.8885], ["Al", 0.7199, 0.5929, 0.5461], ["O", 0.3144, 0.5195, 0.5349], ["O", 0.5449, 0.2112, 0.9304]]}, "definitions": "The barrier for holes is the channel's valence edge less the insulator's, and that for electrons is the insulator's conduction edge less the channel's. By our own rule, the glass's valence edge passes over one filled level for every 20 anions, which in oxides usually puts it 0.2 to 0.7 eV under the highest, and with nitrogen can put it further. Its conduction edge passes over up to as many empty levels that are spread over fewer than ten atoms.", "notes_on_the_results": {"caveats": ["The channel has next to no gap in this calculation, and any that the real one has would lower the barrier for electrons."]}, "run_times": ["r²SCAN and HSE06 on the channel's crystal in our DFT code (8 atoms): 59 s on 16 vCPUs (AMD EPYC).", "melt, quench and vibrations of the glass with PET-MAD, 6 runs (117 atoms): 1,820 to 1,961 s each on 4 vCPUs (AMD EPYC).", "r²SCAN relaxation of the glass in our DFT code, 6 runs (117 atoms): 81 to 266 s each on 16 vCPUs (AMD EPYC).", "levels of the glass in our DFT code, once with HSE06 and twice with dielectric-dependent PBE0, 6 runs (117 atoms): 115 to 319 s each on 16 vCPUs (AMD EPYC).", "melt and quench of the insulator on the channel with PET-MAD, 10 runs (308 atoms): 777 to 3,212 s each on 16 vCPUs (AMD EPYC, Intel Xeon).", "r²SCAN relaxation of the stack in our DFT code, 10 runs (308 atoms): 251 to 1,322 s each on 16 vCPUs (AMD EPYC, Intel Xeon)."]}